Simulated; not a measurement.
{"formula": "GdH2Cl", "space_group": "R-3m", "property": "Mössbauer parameters", "of": {"nucleus": "155Gd"}, "method": {"name": "r²SCAN+rVV10", "program": "dft", "known_error": "In our tests its isomer shifts missed 17 measured ones by 0.02 mm/s on average, of a range of 0.7."}, "notes": ["The parameters are for atoms at rest. Velocities are for the γ ray of 86.5 keV. The coupling is eQVzz, for the ground level's tabulated quadrupole moment Q of +1270 mb (Stone, IAEA, INDC(NDS)-0833, 2021).", "The isomer shift is against a source in SmPd₃, from the density at the nucleus by a straight line that is fitted to the measured shifts of 17 sites. Thirteen of those sites are in closely related silicides, and none is in an oxide. In our tests on three metals, Vzz was 0.4 to 1.6 times the measured one.", "Spin–orbit coupling is left out, which can move the gradients at and beside Gd. In our tests it moved some heavy elements' by next to nothing, and Bi's in Bi₂Se₃ by over half.", "The gradients are those of the magnetic state, whose order, uneven filling of the orbitals or slight distortion can give a site a gradient or an asymmetry that the structure's symmetry forbids.", "The remaining notes are on the crystal's structure and ground state.", "The gap in r²SCAN+rVV10 is typically 20 to 30% too narrow, by our tests.", "r²SCAN+rVV10 can choose the wrong magnetic order, or give one to a crystal that really has none."], "structure": {"cell": {"a": 3.743, "c": 29.326}, "sites": [["Gd", "6c", 0, 0, 0.1109], ["H", "6c", 0, 0, 0.1874], ["H", "6c", 0, 0, 0.4522], ["Cl", "6c", 0, 0, 0.2829]], "relaxed_in": "r²SCAN+rVV10", "starting_structure": "a calculated one, made by putting other elements into a structure from the Materials Project or the Crystallography Open Database and relaxing it with the learned potential PET-OMat"}, "values": {"sites": {"Gd": {"isomer_shift_mm_per_s": 0.56, "quadrupole_coupling_mm_per_s": 3.56, "Vzz_1e21_V_per_m2": 8.1, "asymmetry": 0.01, "Vzz_axis": "along c (towards a neighbouring H)"}}}, "ground_state": {"method": "r²SCAN+rVV10", "program": "dft", "energy_above_hull_meV_per_atom": 0, "magnetic_order": "antiferromagnetic"}, "notes_on_the_results": {"notes": ["No hyperfine field is given, since in our tests at Eu and Gd its contact part was 3 to 8 times the whole measured field."]}, "run_times": {"this_property": ["r²SCAN+rVV10 single point with electric field gradients (16 atoms, 196 k-points, spin-polarised): 26 s on 16 vCPUs (AMD EPYC)."]}}